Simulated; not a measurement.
{"formula": "Ce3MnAlS7", "space_group": "P6_3", "property": "effective masses", "method": {"name": "r²SCAN without spin–orbit coupling or phonons, as the bare bands' conductivity masses, averaged over each edge's carriers at 300 K", "program": "The DFT code and BoltzTraP2 26.3.1"}, "notes": ["A carrier's mass is the harmonic mean over directions.", "The distance to the next band is the least at one k-point, among the states within 0.1 eV of the edge.", "The moments are held in their order, which a real crystal may have lost at 300 K. Another order, even of nearly the same energy, can halve or double a heavy mass.", "Values are capped at 50 mₑ. A heavier mass is only rough, and the interpolation's noise can make it far too light.", "Coordinates of k are in the reciprocal axes of the conventional cell.", "The remaining notes are on the crystal's structure and ground state.", "r²SCAN leaves the 4f electron of trivalent Ce at the Fermi level, which can make an insulator a metal. A partly filled 4f shell has several states in r²SCAN, and a calculation can end in one that is up to 0.1 eV per atom above the lowest.", "r²SCAN can choose the wrong magnetic order, or give one to a crystal that really has none."], "caution": "Some of these results are doubtful; see the notes after them.", "values": {"electron_mass_mₑ": "over 50", "electron_masses_by_direction_mₑ": {"in the ab plane": "over 50", "along c": "over 50"}, "electron_density_of_states_mass_mₑ": 41, "effective_density_of_conduction_states_at_300_K_per_cm3": 6.7e+21, "conduction_bottom_at": "L", "distance_to_the_next_conduction_band_of_its_spin_eV": 0.0, "hole_mass_mₑ": "over 50", "hole_masses_by_direction_mₑ": {"in the ab plane": "over 50", "along c": "over 50"}, "hole_density_of_states_mass_mₑ": 33, "effective_density_of_valence_states_at_300_K_per_cm3": 4.9e+21, "valence_top_at": "near k = (0.04, 0.04, 0.41)", "distance_to_the_next_valence_band_of_its_spin_eV": 0.0}, "structure": {"cell": {"a": 10.122, "c": 6.081}, "sites": [["Ce", "6c", 0.1423, 0.3756, 0], ["Mn", "2a", 0, 0, 0.2905], ["Al", "2b", "1/3", "2/3", 0.4198], ["S", "2b", "1/3", "2/3", 0.7852], ["S", "6c", 0.0911, 0.2353, 0.5498], ["S", "6c", 0.1003, 0.5808, 0.2728]], "relaxed_in": "r²SCAN", "starting_structure": "a calculated one from the Open Quantum Materials Database"}, "ground_state": {"method": "r²SCAN", "program": "dft", "energy_above_hull_meV_per_atom": 0, "magnetic_order": "antiferromagnetic"}, "notes_on_the_results": {"notes": ["The conduction band comes within 0.02 eV of its bottom at a point near k = (0.04, 0.04, 0.41) too.", "Electrons, whose edge lies at L: 120 mₑ in the ab plane and 190 along c, with a harmonic mean of 140. Their band comes within 0.02 eV of that edge at a point near k = (0.04, 0.04, 0.41), where the gap counts as direct. Their density-of-states mass, with all bands and valleys, is 41.4 mₑ. At the edge's own wavevector, the next band of its spin lies 0.02 eV higher. Among the states within 0.1 eV of the edge, that vertical distance falls to zero.", "Holes, whose edge lies at a point near k = (0.04, 0.04, 0.41): 340 mₑ in the ab plane and 140 along c, with a harmonic mean of 240. Their density-of-states mass, with all bands and valleys, is 33.5 mₑ. At the edge's own wavevector, the next band of its spin lies 0.01 eV lower. Among the states within 0.1 eV of the edge, that vertical distance falls to zero.", "HSE06 puts a band edge in another valley, so the masses may differ from these.", "The gap of these bands, 0.95 eV, is well under HSE06's, 3.04, but HSE06 can overstate the gaps of such compounds, so either may be the nearer.", "The conduction band may be cerium's 4f, which r²SCAN misplaces.", "The interpolation failed our checks on a uniform k-mesh of 112 points, so these masses are from one of 360, with any finer points near the band edges.", "The remaining notes are on the crystal's structure and ground state.", "Beside the open 4f shell of trivalent Ce, the gap in r²SCAN usually opens at the 4f levels, and one of this size was typically a third of HSE06's in our tests."], "on_the_method": {"known_error": "We have no test on magnets or on bands as narrow as its electrons' and holes', whose masses depend strongly on the functional, and whose real carriers often hop as small polarons."}}, "run_times": {"this_property": ["r²SCAN single point with band energies, 10 runs (24 atoms, 96 k-points, spin-polarised): from 9.9 min (bands at 22 k-points) to 64 min (bands at 320 k-points) on 16 vCPUs (Intel Xeon), summing to 3.3 h.", "BoltzTraP2, band interpolation and Boltzmann transport, 2 runs (24 atoms, 28 bands): 6 s (22 irreducible k-points) and 8 s (88 irreducible k-points) on 4 vCPUs.", "Together these used 53 vCPU-hours."]}}